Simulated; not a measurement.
{"formula": "CsGa3", "space_group": "I-4m2", "property": "piezoelectric response", "method": {"name": "r²SCAN, from the Berry phases and stresses of strained cells, the Born charges and the vibrations at Γ, at 0 K", "program": "dft", "known_error": "In our tests of r²SCAN on three crystals like wurtzite, d₃₃ was 2 to 20% from the measured one, and a soft crystal's coefficients, or those whose electrons' and atoms' parts largely cancel, can be much further off."}, "notes": ["The coefficients are the independent ones of one domain, in Voigt's notation, with x along a and y in the plane of a and b. e is for a held strain, and d for a free crystal. Both change sign in the inverted crystal."], "caution": "Some of these results are doubtful; see the notes after them.", "structure": {"cell": {"a": 6.396, "c": 15.265}, "sites": [["Cs", "2a", 0, 0, 0], ["Cs", "4f", 0, 0.5, 0.1274], ["Ga", "2b", 0, 0, 0.5], ["Ga", "8i", 0.2091, 0, 0.2253], ["Ga", "8i", 0.3077, 0, 0.389]], "relaxed_in": "r²SCAN", "starting_structure": "a calculated one from the Materials Project"}, "values": {"largest_longitudinal_e_C_per_m2": 0.16, "largest_longitudinal_d_pC_per_N": 2.5, "largest_shear_d_pC_per_N": 6.6, "size_of_hydrostatic_d_pC_per_N": 0.0, "largest_longitudinal_g_mV_m_per_N": 9.2, "largest_thickness_coupling_k2_percent": 0.1, "largest_shear_thickness_coupling_k2_percent": 0.4, "largest_clamped_film_e31f_C_per_m2": 0.21, "largest_harvesting_figure_GPa": 0.15, "e_C_per_m2": {"e15": 0.21, "e31": 0.0}, "d_pC_per_N": {"d15": 6.6, "d31": 0.0}, "elastic_constants_GPa": {"C11": 85.5, "C12": 6.3, "C13": 11.5, "C33": 92.3, "C44": 31.8, "C66": 18.0}}, "ground_state": {"method": "r²SCAN", "program": "dft", "energy_above_hull_meV_per_atom": 0, "magnetic_order": "none"}, "notes_on_the_results": {"notes": ["The longitudinal e is largest in size along (x, y, z) = (0.82, 0.00, 0.58), at +0.16 C/m². Of that, +0.13 comes from the electrons with the atoms held, and +0.03 from the atoms' shifts.", "A plate's most nearly longitudinal thickness vibration has a coupling k² of up to 0.1%, with the plate's normal along (x, y, z) = (0.79, 0.00, 0.61). Along it, the static permittivity with the cell held is 30.8, and the stiffness against stretching is 82 GPa. A shear thickness vibration's k² is up to 0.4%, with the normal along a. Its motion is along (x, y, z) = (0.00, 0.00, 1.00), with an e of 0.21 C/m² in size and a stiffness at zero field of 31.8 GPa. The static permittivity along that normal is 35.1.", "In a film that its substrate holds in the plane, the transverse coefficient e₃₁,f, which is the charge on its faces for a stretch in the plane, is up to 0.21 C/m² in size, with the film's normal along the lattice's [110]. With that normal, e₃₁,f is −0.21 C/m² for a stretch along (x, y, z) = (−0.50, 0.50, 0.71), against +0.21 for one across that. Of the −0.21, −0.07 comes from the electrons with the atoms held, and −0.14 from the atoms' shifts, to which the vibration at 52 cm⁻¹ (86% Cs and 14% Ga, by kinetic energy) gives −0.08. The harvesting figure e₃₁,f²/ε is up to 0.15 GPa, with the normal along (x, y, z) = (0.82, 0.00, 0.57), where e₃₁,f is 0.20 C/m² in size and the film's relative permittivity is 31.4.", "In size, the largest longitudinal d is 2.5 pC/N, along (x, y, z) = (0.82, 0.00, 0.58). The largest voltage coefficient g of a plate with electrodes on its faces, which is d over the free crystal's permittivity, both along its normal, is 9.2 mV m/N, along (x, y, z) = (0.78, 0.00, 0.63). The largest shear coefficient of any cut is 6.6 pC/N in size, with the field along a, and the shear in a plane that contains the field. The crystal isn't polar, so an equal pressure on all sides gives no polarisation.", "A run warned that its k-mesh is coarse for the Berry phase, since the states at two neighbouring points overlap by only 0.65. So e and the figures that follow from it may be off, by an amount that we haven't tested.", "The remaining notes are on the crystal's structure and ground state.", "In r²SCAN, a gap as narrow as this crystal's is often half the real one, or less."]}, "run_times": {"this_property": ["r²SCAN DFPT Γ-point phonons, permittivity and Born charges with their ground state (12 atoms, 147 k-points, 588-point k-mesh for the density and further k-points of its own for the field's response): 4.2 min on 16 vCPUs (AMD EPYC).", "r²SCAN single point with Berry-phase polarisation (12 atoms, 7×7×7 k-mesh): 29 s on 4 vCPUs (AMD EPYC).", "r²SCAN single point with Berry-phase polarisation, 4 runs (12 atoms, 7×7×7 k-mesh): 14 to 27 s each on 16 vCPUs (AMD EPYC), summing to 85 s.", "Together these used 91 vCPU-minutes."]}}